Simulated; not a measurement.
{"material": "amorphous SiO₂/largely crystalline HfO₂ with an oxide layer of 50% C and 50% Gd", "family": "dipole layers between amorphous silica and largely crystalline hafnia", "design": {"dopant": "Gd", "codopant": "C", "share": 50}, "added_cations_1e14_per_cm2": {"C": 3.63, "Gd": 3.63}, "method": "Learned potentials made this structure. NEP89 quenched the two films, and PET-MAD relaxed them, and then, with every mass set to 25 u, melted the middle of the stack at 5000 K, held it at 3200 K for 4.5 ps, cooled it to 1400 K in 9 ps and then to 100 K, and relaxed it. r²SCAN in VASP at 420 eV (PAW, Γ point, dipole correction) then relaxed it for up to 12 steps, towards 0.12 eV/Å. Atoms tagged 0 stayed where the potentials put them, and those tagged 2 moved as one body. A threshold shift is the vacuum step of a blank, which is the same stack with a layer of HfO₂, less this stack's. The learned potential is poor for open 4f shells, so it melted Y in place of Gd, and only the DFT relaxation tells the two apart. There Gd is trivalent, with its 4f electrons held in the core, so their levels are left out of the gap. In trials with C alone, no chain of bonds joined the silica to the hafnia in 12 of 16 cells. The shift of such a cell is that of two separate faces with the oxide between them, and not of a bonded gate stack. About half of the carbon was free CO₂. Our DFT code has no PAW file of Eu, Gd or Yb with 4f in the core, so VASP calculated these cells. The undoped ones are our DFT code's.", "check_against_measurements": "This method missed its check: for six elements, differences between mean shifts were 0.32 V off, where 0.25 was allowed and predicting no change gives 0.44. That supports a large change's direction, and not its size. The other quantities are unchecked. No measured shift was compared for C. Measured with Gd alone, in other stacks: about −0.35 V from a cap of unknown dose, though +0.11 V without the gate's silicon overlayer (Caraveo-Frescas et al., Applied Physics Letters, 2012).", "limits": "There is no silicon channel, gate metal or fixed charge, and the layer was put at the interface by hand. The potentials have no explicit long-range electrostatics. PET-MAD's energies favour large dipoles more than r²SCAN's do, so it probably exaggerates differences between layers. The slab's free faces can set its gap. The melt's height is fixed by an assumed volume for each oxide, which the added thickness mostly repeats.", "note": "This is one small glass. Its step scatters from glass to glass by 0.6 to 1.2 V, depending on the layer, so only the mean of many is a prediction. A state's shares are of its weight inside VASP's PAW spheres, and another division would give other shares.", "zero_of_the_shifts": "The blank only adds HfO₂ to HfO₂, which should shift nothing, yet its vacuum step lies 0.26 ± 0.05 V from that of the stack with no layer, for an unknown cause. So the zero of these shifts is unsure by about that much, and those from the blank were mostly more negative than the measured ones.", "threshold_shift_of_all_cells_V": {"mean": -0.53, "standard_error": 0.09, "cells": 125, "mean_from_the_stack_with_no_layer": -0.276}, "r2SCAN": {"vacuum_step_hafnia_less_silica_eV": -1.782, "slab_gap_eV": 3.778, "highest_filled_state_shares": {"O": 0.94, "Si": 0.0, "Hf": 0.0, "Gd": 0.06, "C": 0.0}, "lowest_empty_state_shares": {"O": 0.15, "Si": 0.0, "Hf": 0.85, "Gd": 0.0, "C": 0.0}, "threshold_shift_V": -0.073, "largest_force_left_eV_per_angstrom": 0.088, "dopants": {"C": {"effective_coordination_number": 2.92, "oxygen_bond_angstrom": 1.285, "share_of_its_oxygens_on_Si": 0.0, "share_of_its_oxygens_on_Hf": 0.5}, "Gd": {"effective_coordination_number": 5.89, "oxygen_bond_angstrom": 2.314, "share_of_its_oxygens_on_Si": 0.21, "share_of_its_oxygens_on_Hf": 0.58}}, "Si_O_Si_bridges": 46, "oxygens_on_one_Si": 4, "O_O_bonds": 0}, "structure_from_the_learned_potentials": {"cell_angstrom": [10.5, 10.5, 30.0], "elements": "O O O O O O O O O O Si O O Si O Si O Si Si Si O O Si O Si Si O O O O O O O O O Si Si Si Si O O O O Si Si Si Si O O O O O O Si O Si Si Si O Si Si O O O Si O O O O O O O Hf O O Hf O O O Hf Hf O Hf O Hf Hf Hf Hf O Hf O O Hf O O O Hf Hf Hf O O O O O O O O O O O O Hf Hf O Hf Hf O O O Hf O O Hf O O O O O Hf O O O O O O Hf O O Hf O O O O Hf O O O O O O Gd O O O O C C Gd O O Gd O Gd C O C", "tags": "0000001010011001100101110011100000010111111100110101001010111010101111111112112222111122112121221122222111122212112212111111212121221221221122221111111111111111111111", "positions_angstrom": [[5.554, 1.892, 6.443], [6.562, 4.452, 5.935], [10.26, 9.547, 7.88], [0.335, 1.472, 8.999], [4.855, 10.169, 7.807], [3.696, 0.195, 5.467], [6.364, 9.601, 18.814], [0.95, 10.071, 5.554], [1.313, 8.363, 12.401], [6.982, 8.707, 7.908], [5.445, 3.518, 6.737], [3.539, 7.505, 14.314], [4.883, 0.965, 11.644], [2.313, 3.588, 6.371], [0.058, 5.784, 8.146], [3.523, 7.145, 9.759], [2.063, 5.64, 12.442], [0.138, 5.9, 6.531], [1.889, 1.726, 8.603], [5.044, 7.615, 13.76], [4.656, 7.613, 8.712], [2.187, 6.819, 8.905], [0.877, 6.824, 12.178], [8.03, 3.862, 9.952], [2.177, 0.62, 5.927], [10.296, 10.442, 9.209], [6.672, 4.094, 12.187], [2.446, 0.321, 11.948], [8.307, 1.975, 11.622], [8.821, 9.131, 5.85], [3.919, 3.954, 6.279], [5.776, 3.847, 8.327], [0.394, 7.495, 6.182], [2.238, 0.575, 7.535], [6.264, 9.827, 5.667], [5.706, 10.018, 11.729], [7.304, 8.705, 6.295], [3.391, 1.534, 11.33], [0.964, 5.901, 9.437], [10.4, 6.463, 13.404], [8.988, 10.447, 10.15], [6.419, 5.8, 10.285], [3.192, 8.429, 10.719], [2.71, 4.656, 11.234], [7.601, 5.665, 6.377], [6.919, 4.729, 9.131], [8.634, 0.408, 11.698], [5.147, 9.011, 12.866], [7.612, 5.646, 7.999], [3.77, 5.691, 10.523], [9.173, 5.46, 5.93], [9.71, 0.159, 12.851], [2.057, 3.175, 7.918], [10.387, 9.056, 6.338], [0.964, 9.701, 10.099], [5.102, 0.3, 6.323], [6.491, 5.707, 11.922], [5.566, 8.991, 8.673], [1.504, 4.518, 10.14], [1.976, 9.382, 11.301], [8.082, 3.52, 11.566], [7.103, 7.134, 5.84], [5.237, 6.395, 12.631], [1.957, 2.213, 5.504], [9.016, 5.58, 13.422], [1.336, 4.87, 6.021], [5.748, 9.437, 10.206], [9.241, 4.246, 12.488], [3.194, 3.168, 11.759], [0.242, 6.65, 10.7], [2.991, 1.593, 9.767], [7.242, 10.223, 12.137], [4.504, 2.927, 19.142], [9.974, 1.502, 18.774], [8.229, 7.043, 20.791], [1.245, 7.257, 23.001], [7.976, 4.457, 20.31], [5.239, 4.534, 17.758], [8.245, 5.891, 24.477], [9.995, 4.592, 24.106], [4.747, 2.008, 23.004], [4.747, 5.888, 24.473], [9.792, 5.633, 20.429], [8.266, 1.731, 20.786], [1.204, 2.628, 18.988], [8.092, 8.458, 18.921], [6.493, 9.841, 24.103], [6.498, 4.595, 24.104], [9.37, 8.677, 15.174], [6.487, 0.521, 20.375], [6.494, 8.368, 22.711], [8.314, 4.652, 17.685], [1.244, 2.006, 23.005], [1.235, 6.587, 20.724], [1.244, 8.697, 24.526], [8.243, 0.639, 24.48], [4.765, 8.354, 19.267], [9.984, 0.185, 20.362], [9.993, 9.842, 24.104], [2.996, 3.118, 22.719], [9.995, 3.118, 22.718], [8.242, 8.698, 24.523], [4.748, 3.448, 24.53], [4.753, 9.724, 20.751], [9.946, 9.241, 18.831], [4.79, 7.041, 20.907], [4.928, 4.499, 20.4], [4.742, 0.639, 24.476], [9.995, 8.368, 22.714], [2.995, 8.369, 22.714], [2.603, 4.029, 19.483], [8.244, 7.256, 22.999], [3.147, 5.689, 20.405], [1.096, 3.996, 14.956], [4.744, 7.257, 22.999], [2.996, 4.592, 24.106], [1.211, 1.711, 20.82], [1.246, 5.887, 24.474], [8.212, 2.146, 16.832], [6.511, 5.765, 20.406], [9.918, 6.607, 18.707], [3.307, 6.836, 18.834], [9.885, 5.624, 16.86], [1.249, 9.616, 20.587], [8.246, 3.449, 24.53], [6.446, 6.991, 18.762], [9.992, 5.839, 22.518], [6.421, 2.122, 18.975], [8.245, 2.006, 23.006], [4.679, 1.751, 20.848], [1.244, 3.446, 24.533], [2.988, 0.59, 22.519], [10.301, 3.93, 19.598], [2.995, 5.841, 22.519], [9.991, 0.59, 22.52], [2.948, 0.2, 20.406], [4.745, 8.696, 24.527], [6.492, 0.59, 22.519], [8.389, 2.925, 18.862], [4.216, 5.038, 15.866], [1.242, 0.638, 24.478], [6.497, 5.84, 22.516], [6.498, 3.119, 22.716], [2.994, 9.844, 24.104], [8.153, 9.721, 20.539], [6.744, 3.472, 15.719], [3.663, 3.197, 17.061], [0.514, 3.647, 17.058], [8.802, 5.358, 15.027], [0.585, 1.922, 15.625], [9.471, 0.473, 14.925], [7.791, 1.808, 14.7], [7.831, 6.374, 12.628], [3.132, 9.382, 18.766], [2.955, 1.535, 18.863], [7.554, 2.505, 15.759], [0.752, 3.152, 15.825], [1.307, 8.016, 18.803], [8.474, 7.332, 16.769], [1.088, 6.661, 16.612], [6.697, 5.667, 16.236], [6.098, 7.297, 14.943], [2.331, 5.979, 14.973], [8.673, 8.527, 16.202], [8.167, 9.491, 16.851], [4.334, 4.242, 16.859]]}, "structure_after_r2SCAN": {"cell_angstrom": [10.5, 10.5, 30.0], "elements": "O O O O O O O O O O Si O O Si O Si O Si Si Si O O Si O Si Si O O O O O O O O O Si Si Si Si O O O O Si Si Si Si O O O O O O Si O Si Si Si O Si Si O O O Si O O O O O O O Hf O O Hf O O O Hf Hf O Hf O Hf Hf Hf Hf O Hf O O Hf O O O Hf Hf Hf O O O O O O O O O O O O Hf Hf O Hf Hf O O O Hf O O Hf O O O O O Hf O O O O O O Hf O O Hf O O O O Hf O O O O O O Gd O O O O C C Gd O O Gd O Gd C O C", "tags": "0000001010011001100101110011100000010111111100110101001010111010101111111112112222111122112121221122222111122212112212111111212121221221221122221111111111111111111111", "positions_angstrom": [[5.554, 1.892, 6.443], [6.562, 4.452, 5.935], [10.26, 9.547, 7.88], [0.335, 1.472, 8.999], [4.855, 10.169, 7.807], [3.696, 0.195, 5.467], [6.123, 9.463, 18.48], [0.95, 10.071, 5.554], [1.259, 8.376, 12.379], [6.982, 8.707, 7.908], [5.445, 3.518, 6.737], [3.418, 7.534, 14.23], [4.896, 0.999, 11.618], [2.313, 3.588, 6.371], [0.058, 5.784, 8.146], [3.522, 7.129, 9.747], [2.036, 5.672, 12.375], [0.138, 5.9, 6.531], [1.889, 1.726, 8.603], [4.928, 7.672, 13.693], [4.656, 7.613, 8.712], [2.188, 6.808, 8.891], [0.838, 6.846, 12.12], [8.013, 3.855, 9.935], [2.177, 0.62, 5.927], [10.296, 10.442, 9.209], [6.616, 4.124, 12.153], [2.472, 0.306, 11.939], [8.156, 1.941, 11.563], [8.821, 9.131, 5.85], [3.919, 3.954, 6.279], [5.776, 3.847, 8.327], [0.394, 7.495, 6.182], [2.238, 0.575, 7.535], [6.264, 9.827, 5.667], [5.69, 10.043, 11.711], [7.304, 8.705, 6.295], [3.39, 1.542, 11.329], [0.96, 5.898, 9.423], [10.37, 6.42, 13.34], [8.981, 10.438, 10.139], [6.391, 5.816, 10.248], [3.17, 8.39, 10.729], [2.698, 4.646, 11.205], [7.601, 5.665, 6.377], [6.919, 4.729, 9.131], [8.59, 0.4, 11.672], [5.049, 9.065, 12.824], [7.612, 5.646, 7.999], [3.77, 5.662, 10.491], [9.173, 5.46, 5.93], [9.678, 0.225, 12.823], [2.057, 3.175, 7.918], [10.387, 9.056, 6.338], [0.976, 9.707, 10.087], [5.102, 0.3, 6.323], [6.442, 5.738, 11.875], [5.566, 8.991, 8.673], [1.483, 4.512, 10.126], [1.975, 9.38, 11.293], [8.007, 3.491, 11.535], [7.103, 7.134, 5.84], [5.199, 6.443, 12.588], [1.957, 2.213, 5.504], [8.973, 5.565, 13.307], [1.336, 4.87, 6.021], [5.735, 9.454, 10.196], [9.195, 4.217, 12.41], [3.173, 3.171, 11.757], [0.202, 6.66, 10.655], [2.984, 1.599, 9.77], [7.231, 10.158, 12.14], [4.238, 2.816, 18.82], [9.716, 1.433, 18.424], [7.921, 6.938, 20.455], [0.967, 7.151, 22.625], [7.701, 4.35, 19.996], [5.031, 4.387, 17.504], [7.966, 5.785, 24.101], [9.717, 4.486, 23.73], [4.469, 1.902, 22.628], [4.469, 5.782, 24.097], [9.492, 5.516, 20.103], [8.009, 1.63, 20.433], [0.948, 2.544, 18.628], [7.864, 8.337, 18.592], [6.215, 9.734, 23.727], [6.219, 4.489, 23.728], [9.172, 8.577, 14.888], [6.223, 0.386, 20.013], [6.215, 8.262, 22.335], [8.086, 4.561, 17.447], [0.966, 1.9, 22.63], [0.975, 6.471, 20.369], [0.965, 8.591, 24.15], [7.964, 0.532, 24.105], [4.508, 8.254, 18.895], [9.717, 0.11, 20.003], [9.714, 9.736, 23.728], [2.718, 3.011, 22.344], [9.717, 3.012, 22.342], [7.964, 8.591, 24.147], [4.47, 3.342, 24.155], [4.494, 9.623, 20.381], [9.667, 9.204, 18.465], [4.528, 6.945, 20.538], [4.649, 4.392, 20.075], [4.463, 0.532, 24.1], [9.717, 8.261, 22.338], [2.716, 8.263, 22.338], [2.355, 3.929, 19.114], [7.966, 7.15, 22.623], [2.883, 5.587, 20.036], [1.025, 3.873, 14.651], [4.466, 7.15, 22.624], [2.718, 4.486, 23.73], [0.937, 1.625, 20.461], [0.967, 5.781, 24.098], [7.991, 2.08, 16.509], [6.227, 5.649, 20.053], [9.589, 6.578, 18.456], [3.084, 6.721, 18.469], [9.678, 5.524, 16.67], [0.977, 9.548, 20.235], [7.967, 3.343, 24.155], [6.195, 6.849, 18.388], [9.714, 5.733, 22.143], [6.158, 1.995, 18.649], [7.967, 1.899, 22.63], [4.399, 1.635, 20.496], [0.966, 3.34, 24.158], [2.709, 0.484, 22.144], [10.061, 3.862, 19.242], [2.717, 5.735, 22.144], [9.712, 0.484, 22.145], [2.686, 0.102, 20.045], [4.466, 8.59, 24.151], [6.214, 0.484, 22.144], [8.117, 2.817, 18.549], [4.074, 4.962, 15.596], [0.964, 0.531, 24.102], [6.218, 5.734, 22.14], [6.219, 3.013, 22.341], [2.715, 9.737, 23.728], [7.902, 9.632, 20.191], [6.508, 3.444, 15.436], [3.487, 3.06, 16.701], [0.339, 3.634, 16.758], [8.682, 5.287, 14.88], [0.468, 1.832, 15.442], [9.22, 0.44, 14.903], [7.523, 1.763, 14.381], [7.803, 6.395, 12.542], [2.882, 9.29, 18.432], [2.684, 1.443, 18.517], [7.301, 2.466, 15.436], [0.634, 3.082, 15.543], [1.04, 7.935, 18.459], [8.278, 7.277, 16.528], [0.843, 6.598, 16.433], [6.481, 5.649, 16.076], [5.959, 7.398, 14.898], [2.178, 5.96, 14.81], [8.445, 8.443, 15.897], [7.907, 9.436, 16.508], [4.163, 4.114, 16.554]]}, "run_times": ["melt and quench of 2 cells with the learned potential PET-MAD, 64 runs (166 atoms): 3,452 to 7,091 s each on 4 vCPUs (AMD EPYC).", "r²SCAN relaxation in VASP, 126 runs (166 atoms): 1,033 to 8,499 s each on 16 vCPUs (AMD EPYC, Intel Xeon).", "HSE06 single point in VASP, 4 runs (166 atoms): 1,476 to 3,916 s each on 16 vCPUs (AMD EPYC)."]}